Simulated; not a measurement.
{"formula": "C6H12N2O4", "space_group": "P2_1", "property": "refractive index and optical absorption", "method": {"name": "r²SCAN+rVV10 by independent particles, moved to HSE06's gap, without excitons, local fields, phonons or spin–orbit coupling", "program": "dft", "known_error": "In our tests on three crystals of molecules or rare-gas atoms the refractive index was 6 to 9% too high, partly because their relaxed cells are denser than the measured ones."}, "notes": ["The onsets rest on HSE06's gap, which is too narrow in such crystals, and leave out excitons, which lower a real edge and so take back much of that error, or reverse it. In our two tests, that gap lay 0.3 and 0.4 eV above the measured edge of absorption.", "Coordinates of k are in the reciprocal axes of the conventional cell.", "The remaining notes are on the crystal's structure and ground state.", "In a crystal of molecules, the gap in r²SCAN+rVV10 was typically 35 to 45% narrower than by G₀W₀ in our tests."], "values": {"refractive_index_at_long_wavelengths": 1.59, "electronic_permittivity": 2.54, "refractive_index_at_589_nm": 1.61, "refractive_index_at_589_nm_by_polarisation": {"at 38° from c": 1.6, "along b": 1.6, "at 19° from a": 1.62}, "birefringence_at_long_wavelengths": 0.022, "birefringence_at_589_nm": 0.023, "abbe_number": 58, "onset_of_direct_absorption_at_1_per_μm_eV": 6.22, "onset_above_band_gap_eV": 0.0, "onset_of_direct_absorption_at_10_per_μm_eV": 6.28, "direct_absorption_at_589_nm_per_μm": 0, "efficiency_of_an_ideal_solar_cell_0.5_μm_thick_by_direct_absorption_percent": 0.0}, "structure": {"cell": {"a": 4.778, "b": 14.662, "c": 5.911, "beta": 109.58}, "sites": [["C", "2a", 0.0273, 0, 0.2297], ["C", "2a", 0.2604, 0.467, 0.9559], ["C", "2a", 0.3069, 0.2882, 0.5539], ["C", "2a", 0.3383, 0.2516, 0.3206], ["C", "2a", 0.3944, 0.5417, 0.1436], ["C", "2a", 0.4257, 0.3272, 0.1809], ["H", "2a", 0.014, 0.5562, 0.6651], ["H", "2a", 0.0052, 0.3756, 0.0886], ["H", "2a", 0.1327, 0.9457, 0.3553], ["H", "2a", 0.1826, 0.0233, 0.1419], ["H", "2a", 0.1244, 0.223, 0.2111], ["H", "2a", 0.1845, 0.3523, 0.5146], ["H", "2a", 0.2248, 0.7046, 0.5362], ["H", "2a", 0.2895, 0.1808, 0.7521], ["H", "2a", 0.4227, 0.4518, 0.8675], ["H", "2a", 0.4333, 0.6492, 0.7878], ["H", "2a", 0.4691, 0.6257, 0.5188], ["H", "2a", 0.4713, 0.8015, 0.3157], ["O", "2a", 0.1486, 0.2265, 0.6487], ["O", "2a", 0.3161, 0.8338, 0.819], ["O", "2a", 0.4049, 0.5299, 0.3543], ["O", "2a", 0.4832, 0.613, 0.0646], ["N", "2a", 0.2064, 0.3842, 0.0672], ["N", "2a", 0.4354, 0.6789, 0.627]], "relaxed_in": "r²SCAN+rVV10", "starting_structure": "a measured one from the Crystallography Open Database"}, "ground_state": {"method": "r²SCAN+rVV10", "program": "dft", "energy_above_hull_meV_per_atom": 123, "magnetic_order": "none"}, "notes_on_the_results": {"notes": ["Every transition is moved up by 1.15 eV, which makes the least direct gap 6.21 eV, as in HSE06. That is also its band gap.", "The transition across r²SCAN+rVV10's least direct gap, at the zone-boundary point k = (0, 0, 0.5), is weak: its Kane energy 2|p|²/m is 0.47 eV, as a mean over polarisations. The first transition at that point whose mean Kane energy is 1 eV or more lies 1.58 eV higher. But absorption is strong just above that gap, so the transition across the least direct gap doesn't describe the edge.", "Some polarisation reaches 1 per μm at 6.21 eV, and at 6.30 eV all of them do, a spread of 0.09 eV. The first polarisation lies along b and the last at 5° from c, 90° apart.", "Up to 13 eV, the mean ε₂, smoothed by 0.1 eV, has peaks of 1.0 at 6.4 eV, 2.7 at 8.0 eV and 1.9 at 10.7 eV."]}, "run_times": {"this_property": ["HSE06 single point with band energies (48 atoms, 16 k-points, bands at 5 k-points): 58 s on 16 vCPUs (Intel Xeon).", "r²SCAN+rVV10 single point with independent-particle optics (48 atoms, 40 k-points, 20-point k-mesh for the optics, 174 bands, k·p interpolation between the k-points): 55 s on 16 vCPUs (Intel Xeon).", "r²SCAN+rVV10 single point with independent-particle optics (48 atoms, 40 k-points, 1 k-point for the optics, 73 empty bands): 27 s on 16 vCPUs (Intel Xeon).", "Together these used 37 vCPU-minutes."]}}